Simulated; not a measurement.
{"fragment": "Si2Cl6", "formula": "Si2Cl6", "covered_by": "Cl*, 4 in the cell, or 3.8 a nm²", "face": "δ-Ni₂Si(100)", "about": "Part of a network of reactions for the thermal atomic layer deposition of Ni2Si on itself. The slab was cut from the crystal at rev-vdW-DF2's lattice (a = 5.016, b = 3.715, c = 7.040 Å), and is 6.9 Å thick, with its lowest 44% of atoms held and Ni outermost. In rev-vdW-DF2 it had the lowest surface energy, by only 1 to 3%, of 57 endings of 9 low-index faces that aren't polar, each in its smallest cell, at chemical potentials midway between those of the film's equilibria with its two neighbouring solids. In rev-vdW-DF2's tests of this slab with Cl, CO and an adatom, a finer k-mesh than the energies' moved an energy of adsorption by up to 0.007 eV (0.5%), a wider cell (where the site was the same) by 0.009 eV (0.7%), and more held layers by 0.07 eV (5.0%), where the percentages are of those energies' mean size. The film is taken to be this form of the crystal, though it may grow in another, or be amorphous.", "method": "Plane-wave PAW DFT in our DFT code. rev-vdW-DF2 made the structures and vibrations, from starts that learned potentials proposed, and r²SCAN+rVV10, optB88-vdW and RPBE are single points on those structures. optB88-vdW is close kin to rev-vdW-DF2, so their agreement shows little. RPBE has no dispersion, so it binds large fragments too weakly, to the slab and to each other. A star marks what is adsorbed. Energies are electronic, with no zero-point energy unless they say so. PET-MAD ran with D3 dispersion. The slab is Ni48Si24, with its lowest 32 atoms held, in a cell of 1.05 nm² by 27.5 Å, with a dipole correction. Its k-mesh is 2×2 shifted for structures and 3×3 for energies, which are extrapolated from a Gaussian smearing of 0.2 eV. Each energy had a search for lower electronic states. rev-vdW-DF2's also tested for a magnet, and the other methods have spin only where it found one. In a bond or a structure the slab's atoms are marked (s) and the layer's (l), and z is from the slab's highest atom under the layer alone. Atoms count as bonded within 1.22 times the sum of their covalent radii plus 0.1 Å, and hollows of different stacking aren't told apart. Wavenumbers are with the slab held still, so by the reduced mass the stretch of a bond to one of its atoms is too low, by up to about half where that atom is much the lighter. The layer is held still too, so the stretch of a heavy atom's bond to one of its light atoms can be several times too low. The layer's copies are spectators, and whatever the equation names is added to them. Every structure has that same count, which stay whole on the slab but are arranged anew, and its energy is taken against the layer alone, as its own search arranged it, which needn't be the lowest way. What is added can squeeze the spectators into the rest of a small cell, which can cost more than on a wide face at this coverage. Only a metal atom that is added, bare or in a complex, may bond to spectators, and not if one of its ligands is their like. Any other bond to one counts as another species, and so as another step. Whether such a layer would form, or last at a process's temperature, isn't tested here.", "the_layer_alone_in_rev-vdW-DF2": {"copies_by_their_bonds": {"Cl to 2 Ni": 4}}, "known_errors": ["Against 9 binding energies of H, O and small molecules on Ru, Rh and Ir, derived from measurements, the mean absolute error was 0.33 eV (29% of the mean size) in rev-vdW-DF2, 0.49 (43%) in r²SCAN+rVV10, 0.33 (29%) in optB88-vdW and 0.29 (25%) in RPBE. In rev-vdW-DF2, all of them were too strong. RPBE's error is mostly that of NH₃ and two alkanes, which it binds too weakly or not at all. In rev-vdW-DF2, 7 differences between them of over 0.2 eV (0.61 on average) were 25% off, and 100% had the right sign. So rev-vdW-DF2 missed our pass mark (0.2 eV and 25%, with differences under 50% off and 85% right in sign). Trends between faces are barely tested. No measured case had a halogen, a precursor or a large ligand, or was on Mo or a compound.", "That check is of clean faces. Among spectators only two values were checked, water's binding among O on Ru and CO's barrier to burning among O on Rh (with 0.44 of a layer, against the measured 0.5), and the mean absolute error was 0.18 eV (20% of the mean size) in rev-vdW-DF2, 0.33 (37%) in r²SCAN+rVV10, 0.18 (21%) in optB88-vdW and 0.27 (30%) in RPBE. These are too few for a pass.", "A lower arrangement may exist. A fragment that is no step's reactant has seldom had such a start.", "Of 161 random states and tops on covered faces, a search twice as long from another seed found one lower by over 0.1 eV for 29 (18%), by 1.12 eV at most, and only a higher one for 25. It found one for 1 of the 2 that had none.", "In 14 random cases with no spin in the narrower cells, VASP's r²SCAN+rVV10 gave the saddles' heights over their two ends within 0.008 eV of this program's on average (1.0% of their mean size), and 0.04 eV at worst."], "search": "The learned potential PET-MAD relaxed 56 starts, and then 32 changes to the lowest. The starts brought the free molecule down onto the layer or into a hole in it, or took its poses from the clean face, so a lower form may lie behind a barrier. Another learned potential relaxed the lowest again. DFT relaxed 6 of the proposed structures.", "reaction": "Si2Cl6(g) → Si2Cl6*", "its_energy_eV": {"covered": {"rev-vdW-DF2": -1.23, "r²SCAN+rVV10": -1.54, "optB88-vdW": -1.42, "RPBE": 0.46, "range": "2.00 eV, 172% of their mean size (0.31 eV without RPBE)", "signs": "differ, but only by RPBE's"}, "clean": {"rev-vdW-DF2": -1.1, "r²SCAN+rVV10": -1.34, "optB88-vdW": -1.19, "RPBE": 0.27}}, "rise_from_the_clean_face_eV": {"rev-vdW-DF2": -0.13, "r²SCAN+rVV10": -0.2, "optB88-vdW": -0.23, "RPBE": 0.19, "range": "0.42 eV, 224% of their mean size (0.10 eV without RPBE)", "signs": "differ, but only by RPBE's"}, "in_rev-vdW-DF2": {"bonded": "Cl to 1 Ni (×2)", "bonded_on_the_clean_face": "Cl to 1 Ni (×2)", "bonds_to_the_slab_Å": {"Cl1–Ni(s)": [2.31], "Cl6–Ni(s)": [2.31]}, "own_bonds_Å": {"Cl1–Si2": 2.1, "Si2–Cl3": 2.04, "Si2–Cl4": 2.03, "Si2–Si5": 2.35, "Si5–Cl6": 2.09, "Si5–Cl7": 2.04, "Si5–Cl8": 2.03}, "bader_charge_e": 0.04, "bader_charges_e": {"Cl1": -0.69, "Si2": 2.13, "Cl3": -0.71, "Cl4": -0.71, "Si5": 2.11, "Cl6": -0.69, "Cl7": -0.71, "Cl8": -0.71}, "work_function_eV": {"the_layer_alone": 5.83, "with_it": 4.81}, "wavenumbers_cm-1": "24 28 37 47 50 74 78 88 96 123 129 140 175 192 202 215 223 323 416 524 527 586 589 596", "to_the_nearest_spectators_Å": ["Cl4–Cl(l) 3.35", "Cl8–Cl(l) 3.41", "Cl4–Cl(l) 3.58"], "structure_Å": "Cl1 0.00 0.00 2.24; Si2 0.57 -1.62 3.43; Cl3 -0.11 -1.19 5.31; Cl4 -0.23 -3.35 2.74; Si5 2.92 -1.79 3.45; Cl6 3.48 -3.39 2.23; Cl7 3.57 -2.27 5.33; Cl8 3.77 -0.06 2.82; Ni(s) 0.36 -0.36 -0.02; Ni(s) 3.13 -2.98 -0.02; Cl(l) -3.29 -4.16 1.66; Cl(l) 6.77 0.89 1.50; Cl(l) -0.47 -6.76 1.67"}, "run_times": ["a search for a fragment's layers with the learned potential PET-MAD (86 atoms): 2,637 s on 16 vCPUs (AMD EPYC).", "anneals by molecular dynamics, and relaxations with a learned potential, and not DFT (76 atoms): 94 s on one shared H100.", "relaxations with a learned potential, and not DFT, 2 runs (76 to 84 atoms): 1 s each on one shared H100.", "rev-vdW-DF2 relaxation of a slab in our DFT code, 11 runs (76 to 84 atoms): 39 to 453 s each on 16 vCPUs (AMD EPYC, Intel Xeon).", "rev-vdW-DF2 single point on a slab in our DFT code, with a search for lower electronic states, 4 runs (76 to 84 atoms): 23 to 486 s each on 16 vCPUs (AMD EPYC, Intel Xeon).", "a search for a fragment's poses with the learned potential PET-MAD (80 atoms): 563 s on 16 vCPUs (AMD EPYC).", "a search for a fragment's poses among spectators with the learned potential PET-MAD (84 atoms): 302 s on 16 vCPUs (AMD EPYC).", "r²SCAN+rVV10 single point on a slab in our DFT code, with a search for lower electronic states, 2 runs (76 to 84 atoms): 149 to 198 s each on 16 vCPUs (AMD EPYC, Intel Xeon).", "optB88-vdW single point on a slab in our DFT code, with a search for lower electronic states, 2 runs (76 to 84 atoms): 45 to 54 s each on 16 vCPUs (AMD EPYC).", "RPBE single point on a slab in our DFT code, with a search for lower electronic states, 2 runs (76 to 84 atoms): 54 to 115 s each on 16 vCPUs (Intel Xeon).", "rev-vdW-DF2 force constants of an adsorbate by finite differences in our DFT code, 2 runs (84 atoms): 525 to 754 s each on 16 vCPUs (Intel Xeon)."]}